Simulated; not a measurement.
{"formula": "Ti2Ru3As2", "space_group": "R3m", "property": "Bader charges", "method": {"name": "r²SCAN, with Bader's analysis of the density", "program": "our DFT code", "known_error": "In our tests on over 100 crystals, our DFT code's and VASP's mean charges of an element differed by 0.01 e in the median, and by about 0.3 e at most, in perchlorates, where our DFT code's match a calculation with all the electrons."}, "notes": ["Sites are numbered by element in the order of the structure's list, and are given only where an element's atoms differ by 0.05 e or more.", "A Bader charge is not an oxidation state: in a salt it's usually smaller, and in an alloy it also counts how the atoms share the space.", "Our own script averages the atoms' charges, and gives any maximum of the density on a bond between two like atoms of a non-metal or metalloid to those atoms."], "structure": {"cell": {"a": 4.211, "c": 20.565}, "sites": [["Ti", "3a", 0, 0, 0], ["Ti", "3a", 0, 0, 0.4889], ["Ru", "3a", 0, 0, 0.1227], ["Ru", "3a", 0, 0, 0.6173], ["Ru", "3a", 0, 0, 0.8719], ["As", "3a", 0, 0, 0.2523], ["As", "3a", 0, 0, 0.7403]], "relaxed_in": "r²SCAN", "starting_structure": "a calculated one from the Open Quantum Materials Database"}, "values": {"mean_charges_e": {"Ti": 1.43, "Ru": -0.67, "As": -0.42}, "charges_of_unlike_sites_e": {"Ru1": -0.81, "Ru2": -0.73, "Ru3": -0.47, "As1": -0.28, "As2": -0.56}, "mean_basin_volumes_Å3": {"Ti": 9.7, "Ru": 16.8, "As": 17.7}}, "ground_state": {"method": "r²SCAN", "program": "our DFT code", "energy_above_hull_meV_per_atom": 29, "magnetic_order": "none"}, "notes_on_the_results": {"notes": ["The remaining notes are on the crystal's structure and ground state.", "At its size, the gap in r²SCAN is typically 20 to 40% too narrow, by our tests, and can be under half the real one."]}, "run_times": {"this_property": ["Our DFT code, r²SCAN single point with Bader charges (7 atoms, 392 k-points): 23 s on 4 vCPUs (AMD EPYC)."]}}